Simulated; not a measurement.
{"formula": "Cu3Ag", "space_group": "Pmmm", "property": "orbital make-up of the electronic states", "method": {"name": "r²SCAN, with Löwdin's projections of the states", "program": "our DFT code", "known_error": "In our tests on 61 crystals, our DFT code and VASP agreed within 0.05 eV on a centre and 1 point on a share nine times in ten, but another choice of orbitals often changes a share by 10 to 60% of itself, and typically moves a centre by 0.1 eV, or by 0.3 for an early metal's d and 0.7 for a metal's p."}, "notes": ["Our DFT code projects the states on free atoms' orbitals, made orthogonal by Löwdin's method, and our own script averages over energy, so counts and shares are approximate.", "A shell's centre is the mean energy of the middle 80% of its filled states, over all its element's atoms, and its marks are the means around their 10% and 90% points. Its count includes its share of the bonds, so a formally empty shell has one too.", "Energies are from the Fermi level, and states are counted down to −12 eV. A shell may have gaps between its marks, so its centre is a mean and needn't be a level. Weight in a distant band can pull a mark far out, and the centre too.", "Densities of states are of both spins, and are converged to about 5%, except beside narrow peaks and in dips. Those at the Fermi level are averaged over about 0.1 eV, so beside a steep edge they take in its tail."], "caution": "Some of these results are doubtful; see the notes after them.", "structure": {"cell": {"a": 2.708, "b": 3.484, "c": 5.496}, "sites": [["Cu", "1a", 0, 0, 0], ["Cu", "2t", 0.5, 0.5, 0.2251], ["Ag", "1c", 0, 0, 0.5]], "relaxed_in": "r²SCAN", "starting_structure": "a calculated one from the Open Quantum Materials Database"}, "values": {"filled_shells": {"Cu 3d": {"electrons_per_atom": 9.8, "centre_eV": -2.81, "lower_mark_eV": -4.4, "upper_mark_eV": -1.8}, "Ag 4d": {"electrons_per_atom": 9.8, "centre_eV": -5.26, "lower_mark_eV": -6.4, "upper_mark_eV": -3.1}}, "states_at_the_fermi_level_per_eV_per_atom": 0.28, "mean_states_per_eV_per_atom_in_ranges_from_the_fermi_level": {"−1.5 to 0 eV": 0.32, "−0.3 to 0 eV": 0.28, "0 to 0.3 eV": 0.27, "0 to 1.5 eV": 0.26}, "shares_at_the_fermi_level_percent": {"Cu 3d": 25, "Ag 4d": 4, "the rest": 71}, "states_at_the_fermi_level_per_eV_per_atom_of_its_element": {"Cu 3d": 0.092, "Ag 4d": 0.049}}, "ground_state": {"method": "r²SCAN", "program": "our DFT code", "energy_above_hull_meV_per_atom": 90, "magnetic_order": "none"}, "notes_on_the_results": {"notes": ["Within 1.5 eV of the Fermi level the density of states, per eV and atom and averaged over about 0.1 eV, is highest (0.49) at the lower end of that range. Within 1.5 eV of the Fermi level it is lowest (0.24) at +1.35 eV.", "The rest of the states lies in shells that aren't named, such as most elements' outer s, or in no orbital, as between the atoms. At the Fermi level it is so large that the named shells are a poor description. Most metals' empty p shells aren't projected on, so their neighbours' counts and shares take in part of that weight.", "The remaining notes are on the crystal's structure and ground state.", "Another structure of this formula, one from OQMD in space group P4/nmm, lies 32 meV per atom below the crystal."]}, "run_times": {"this_property": ["Our DFT code, r²SCAN single point with density of states (4 atoms, 910 k-points, 5,472-point k-mesh for the density of states): 33 s on 4 vCPUs (AMD EPYC)."]}}